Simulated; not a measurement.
{"step": "Al(CH3)3* → Al(CH3)2* + CH3*", "covered_by": "Rh*, 16 in the cell, or 15.8 a nm²", "face": "RhAl(110)", "about": "Part of a network of reactions for the thermal atomic layer deposition of RhAl on itself. The slab was cut from the crystal at rev-vdW-DF2's lattice (a = 2.990 Å), and is 6.4 Å thick, with its lowest 50% of atoms held and Al and Rh outermost. In rev-vdW-DF2 it had the lowest surface energy of 8 endings of 5 low-index faces that aren't polar, each in its smallest cell, at chemical potentials midway between those of the film's equilibria with its two neighbouring solids. In rev-vdW-DF2's tests of this slab with Cl, CO and an adatom, a finer k-mesh than the energies' moved an energy of adsorption by up to 0.04 eV (2.3%), a wider cell (where the site was the same) by 0.009 eV (0.5%), and more held layers by 0.06 eV (3.7%), where the percentages are of those energies' mean size.", "method": "Plane-wave PAW DFT in our DFT code. rev-vdW-DF2 made the structures and vibrations, from starts that learned potentials proposed, and r²SCAN+rVV10, optB88-vdW and RPBE are single points on those structures. optB88-vdW is close kin to rev-vdW-DF2, so their agreement shows little. RPBE has no dispersion, so it binds large fragments too weakly, to the slab and to each other. A star marks what is adsorbed. Energies are electronic, with no zero-point energy unless they say so. PET-MAD ran with D3 dispersion. The slab is Al32Rh32, with its lowest 32 atoms held, in a cell of 1.01 nm² by 25 Å, with a dipole correction. Its k-mesh is 2×2 shifted for structures and 3×3 for energies, which are extrapolated from a Gaussian smearing of 0.2 eV. Each energy had a search for lower electronic states. rev-vdW-DF2's also tested for a magnet, and the other methods have spin only where it found one. In a bond or a structure the slab's atoms are marked (s) and the layer's (l), and z is from the slab's highest atom under the layer alone. Atoms count as bonded within 1.22 times the sum of their covalent radii plus 0.1 Å, and hollows of different stacking aren't told apart. Wavenumbers are with the slab held still, so by the reduced mass the stretch of a bond to one of its atoms is too low, by up to about half where that atom is much the lighter. The layer is held still too, so the stretch of a heavy atom's bond to one of its light atoms can be several times too low. The layer serves as the surface. Its atoms stay near their places in the lowest arrangement found in which all touch the slab, and none of the slab's moves by over about 1.8 Å. Each energy is taken against that layer alone. Whatever the equation names is added to the whole layer. Whether such a layer would form, or last at a process's temperature, isn't tested here. Each reactant and product is at its lowest found, in a cell of its own with the whole layer.", "the_layer_alone_in_rev-vdW-DF2": {"copies_by_their_bonds": {"Rh to 1 Al and 2 Rh": 6, "Rh to 2 Al and 1 Rh": 6, "Rh to 2 Al and 2 Rh": 4}, "contacts_of_bonding_length_between_copies": {"Rh–Rh": 44}}, "search": "The learned potential PET-MAD began 18 scans and 40 guesses with the bonds half made, and refined the lowest. DFT tried 3 of its lowest paths, and a lower one may exist. Moves between sites are taken to be faster than the step.", "known_errors": ["Against 15 barriers of small molecules on Ru, Rh, Ir and NiAl, derived from measurements (three are those of functionals that match molecular beams, one of them RPBE), the mean absolute error was 0.41 eV (46% of the mean size) in rev-vdW-DF2, 0.50 (55%) in r²SCAN+rVV10, 0.35 (39%) in optB88-vdW and 0.16 (18%) in RPBE. On average rev-vdW-DF2 put the 7 from the gas 0.56 eV (77%) too low, the 5 splittings on the surface 0.29 eV (31%) too low and the 3 recombinations 0.28 eV (22%) too high. In rev-vdW-DF2, 29 differences between them of over 0.2 eV (0.87 on average) were 58% off, and 86% had the right sign. So rev-vdW-DF2 missed our pass mark (0.2 eV and 25%, with differences under 50% off and 85% right in sign). RPBE met it. Trends between faces are barely tested. No measured case had a halogen, a precursor or a large ligand, or was on Mo or a silicide.", "In all 26 whole reactions that were checked against tabulated enthalpies (of metal halides, carbonyls and RuO₄), all four methods put the way from the gaseous precursor to the film too far uphill, by a mean 1.6 to 1.9 eV a molecule (47% to 57% of the mean size). Their spread doesn't show this error, and how it's shared among the steps is unknown.", "That check is of clean faces. Among spectators only two values were checked, water's binding among O on Ru and CO's barrier to burning among O on Rh (with 0.44 of a layer, against the measured 0.5), and the mean absolute error was 0.18 eV (20% of the mean size) in rev-vdW-DF2, 0.33 (37%) in r²SCAN+rVV10, 0.18 (21%) in optB88-vdW and 0.27 (30%) in RPBE. These are too few for a pass.", "A lower arrangement may exist. A fragment that is no step's reactant has seldom had such a start.", "Of 161 random states and tops on covered faces, a search twice as long from another seed found one lower by over 0.1 eV for 29 (18%), by 1.12 eV at most, and only a higher one for 25. It found one for 1 of the 2 that had none.", "In 14 random cases with no spin in the narrower cells, VASP's r²SCAN+rVV10 gave the saddles' heights over their two ends within 0.008 eV of this program's on average (1.0% of their mean size), and 0.04 eV at worst."], "outcome": "On the lowest proposed path DFT couldn't converge this step's saddle, so the barrier is only an estimate, which may be too high or too low. The top is no stationary point: DFT relaxed it with its reacting coordinates held where PET-MAD's path was highest, and with springs on any other bond within the adsorbate that was about to part. ", "top_above_the_reactants_eV": {"clean": {"rev-vdW-DF2": 0.0, "r²SCAN+rVV10": -0.03, "optB88-vdW": 0.03, "RPBE": 0.02}}, "top_above_the_free_molecule_eV": {"clean": {"rev-vdW-DF2": -1.47, "r²SCAN+rVV10": -1.7, "optB88-vdW": -1.39, "RPBE": -0.4}}, "top_above_the_products_eV": {"clean": {"rev-vdW-DF2": 0.13, "r²SCAN+rVV10": 0.27, "optB88-vdW": 0.05, "RPBE": 0.07}}, "reaction_energy_eV": {"covered": {"rev-vdW-DF2": -0.12, "r²SCAN+rVV10": -0.18, "optB88-vdW": 0.02, "RPBE": 0.03, "range": "0.21 eV, of values near zero (0.20 eV without RPBE)", "signs": "too near zero to tell"}, "clean": {"rev-vdW-DF2": -0.13, "r²SCAN+rVV10": -0.29, "optB88-vdW": -0.01, "RPBE": -0.05}}, "in_rev-vdW-DF2": {"apart": {"Al(CH3)3*": "Al to 3 Rh; C to 1 Rh (×2)", "Al(CH3)2*": "Al to 3 Rh; C to 1 Rh", "CH3*": "C to 3 Rh; H to 1 Rh"}, "at_the_top": {"bonds_to_the_slab_Å": {"Al1–Rh(l)": [2.38, 2.41, 2.77, 3.12], "C2–Rh(l)": [2.05], "C10–Rh(l)": [2.13]}, "own_bonds_Å": {"Al1–C6": 1.95}, "bader_charge_e": 0.91, "bader_charges_e": {"Al1": 2.02, "C2": -0.18, "C6": -0.72, "C10": -0.29}, "work_function_eV": {"the_layer_alone": 5.35, "with_it": 4.7}, "wavenumbers_cm-1": "68i 55 69 71 92 101 120 144 170 175 192 276 433 475 627 642 645 658 672 681 732 1145 1171 1194 1364 1365 1378 1389 1392 1405 2844 2855 2910 2935 2937 2989 2990 3012 3025", "structure_Å": "Al1 0.00 0.00 3.94; C2 -0.06 2.96 4.47; H3 0.85 2.58 4.95; H4 -0.01 4.07 4.49; H5 -0.96 2.65 5.03; C6 0.61 -0.43 5.74; H7 1.69 -0.23 5.82; H8 0.45 -1.50 5.96; H9 0.09 0.16 6.51; C10 -2.39 0.01 4.26; H11 -1.97 0.75 4.96; H12 -2.38 -0.98 4.74; H13 -3.45 0.31 4.15; Rh(l) -0.18 2.37 2.51; Rh(l) 1.01 0.15 1.75; Rh(l) -1.68 0.01 2.25; Rh(l) -0.41 -2.38 1.97"}}, "notes": ["On the clean face, the Al–C distance is already 2.81 Å in the minimum before the saddle, which is past what counts as a bond.", "Past the top further bonds part, to give Al(CH3)* + 2 CH3*, so the path doesn't end at the equation's products."], "doubts": ["Some of these results are doubtful; see the notes after them."], "notes_on_the_results": {"doubts": ["In rev-vdW-DF2 4 of 5 starts of Al(CH3)3* didn't stay as they were. The lowest of those became Al(CH3)* + 2 CH3*, 0.28 eV below the given state, which may be short-lived.", "On PET-MAD 67 of 112 starts of Al(CH3)3* broke up, so it may split as it lands. Its state is only the lowest that stayed whole.", "In rev-vdW-DF2 3 of 5 starts of Al(CH3)2* didn't stay as they were. The lowest of those became Al(CH3)* + CH3*, 0.39 eV below the given state, which may be short-lived."]}, "run_times": ["a search for a fragment's layers with the learned potential PET-MAD (88 atoms): 1,387 s on 16 vCPUs (AMD EPYC).", "anneals by molecular dynamics, and relaxations with a learned potential, and not DFT (80 atoms): 131 s on one shared H100.", "relaxations with a learned potential, and not DFT (80 atoms): 2 s on one shared H100.", "rev-vdW-DF2 relaxation of a slab in our DFT code, 5 runs (80 atoms): 70 to 222 s each on 16 vCPUs (AMD EPYC, Intel Xeon).", "rev-vdW-DF2 single point on a slab in our DFT code, with a search for lower electronic states, 4 runs (80 to 93 atoms): 24 to 343 s each on 16 vCPUs (AMD EPYC, Intel Xeon).", "a search for a fragment's poses with the learned potential PET-MAD (93 atoms): 1,025 s on 16 vCPUs (Intel Xeon).", "a search for a step's saddles with the learned potential PET-MAD (93 atoms): 1,143 s on 16 vCPUs (Intel Xeon).", "rev-vdW-DF2 search for a saddle and its ends in our DFT code, with the learned potential PET-MAD choosing the steps (93 atoms): 2,294 s on 16 vCPUs (AMD EPYC).", "r²SCAN+rVV10 single point on a slab in our DFT code, with a search for lower electronic states, 2 runs (80 to 93 atoms): 124 to 150 s each on 16 vCPUs (AMD EPYC, Intel Xeon).", "optB88-vdW single point on a slab in our DFT code, with a search for lower electronic states, 2 runs (80 to 93 atoms): 48 to 76 s each on 16 vCPUs (Intel Xeon).", "RPBE single point on a slab in our DFT code, with a search for lower electronic states, 2 runs (80 to 93 atoms): 52 to 63 s each on 16 vCPUs (AMD EPYC, Intel Xeon).", "rev-vdW-DF2 force constants of an adsorbate by finite differences in our DFT code, 3 runs (93 atoms): 290 to 1,132 s each on 16 vCPUs (AMD EPYC, Intel Xeon)."]}